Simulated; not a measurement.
{"formula": "Tl2HgSnTe4", "space_group": "I-42m", "property": "band gap under pressure", "method": {"name": "r²SCAN+rVV10, from cells of slightly less and more volume with the shape and atoms relaxed, at 0 K", "program": "dft", "known_error": "In our tests of r²SCAN on nine mostly stiff crystals without moments, the gap's dE/d ln V was on average 1.0 eV from the measured one and its dE/dP 7 meV per GPa, though a soft crystal's error per GPa can be many times that."}, "notes": ["The slopes leave out spin–orbit coupling, which can change them."], "caution": "The crystal's structure or ground state is in some doubt; see the notes after the results.", "structure": {"cell": {"a": 8.491, "c": 7.223}, "sites": [["Tl", "4c", 0, 0.5, 0], ["Hg", "2a", 0, 0, 0], ["Sn", "2b", 0, 0, 0.5], ["Te", "8i", 0.1819, 0.1819, 0.2606]], "relaxed_in": "r²SCAN+rVV10", "starting_structure": "a measured one from the Crystallography Open Database"}, "values": {"gap_slope_with_pressure_meV_per_GPa": -195, "gap_slope_with_log_volume_eV": 5.18, "least_direct_gap_slope_with_log_volume_eV": 3.95, "hydrostatic_bulk_modulus_GPa": 26.6}, "ground_state": {"method": "r²SCAN+rVV10", "program": "dft", "energy_above_hull_meV_per_atom": 0, "band_gap_eV": 0.22, "band_gap_with_spin_orbit_eV": 0.16, "magnetic_order": "none"}, "notes_on_the_results": {"notes": ["With 1% less and more volume (steps of 0.01 in ln V), and the shape and atoms relaxed, the pressure changes by +0.27 and −0.26 GPa, which is a bulk modulus of 26.6 GPa. Each 1% of volume changes a by 0.38% and c by 0.23%.", "The r²SCAN+rVV10 gap changes by −52 meV when squeezed and by +51 meV when stretched, so dE/d ln V is 5.18 eV and dE/dP is −194.8 meV per GPa.", "The least direct gap changes by −40 meV when squeezed and by +39 meV when stretched, so its dE/d ln V is 3.95 eV and its dE/dP is −148.3 meV per GPa.", "The remaining notes are on the crystal's structure and ground state.", "In r²SCAN+rVV10, a gap as narrow as this crystal's is often half the real one, or less."]}, "run_times": {"this_property": ["r²SCAN+rVV10 relaxation in a fixed cell, 5 runs (8 atoms, 144 k-points): from 9 s (1 step) to 19 s (3 steps) on 16 vCPUs, summing to 59 s.", "r²SCAN+rVV10 single point with band energies, 3 runs (8 atoms, 5×5×5 k-mesh, bands at 62 k-points): 10 to 14 s each on 16 vCPUs (AMD EPYC), summing to 34 s.", "Together these used 25 vCPU-minutes."]}}